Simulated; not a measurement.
{"formula": "Ni2InAl", "space_group": "P4/mmm", "property": "Bader charges", "method": {"name": "r²SCAN, with Bader's analysis of the density", "program": "our DFT code", "known_error": "In our tests on over 100 crystals, our DFT code's and VASP's mean charges of an element differed by 0.01 e in the median, and by about 0.3 e at most, in perchlorates, where our DFT code's match a calculation with all the electrons."}, "notes": ["A Bader charge is not an oxidation state: in a salt it's usually smaller, and in an alloy it also counts how the atoms share the space.", "Our own script averages the atoms' charges, and gives any maximum of the density on a bond between two like atoms of a non-metal or metalloid to those atoms.", "Electrons between the atoms, as in an electride, count as an atom's unless the density has a maximum there."], "values": {"mean_charges_e": {"Ni": -1.09, "In": 0.32, "Al": 1.86}, "mean_basin_volumes_Å3": {"Ni": 15.7, "In": 16.3, "Al": 6.0}}, "structure": {"cell": {"a": 2.932, "c": 6.247}, "sites": [["Ni", "2g", 0, 0, 0.284], ["In", "1c", 0.5, 0.5, 0], ["Al", "1d", 0.5, 0.5, 0.5]], "relaxed_in": "r²SCAN", "starting_structure": "a calculated one from the Alexandria database"}, "ground_state": {"method": "r²SCAN", "program": "our DFT code", "energy_above_hull_meV_per_atom": 67, "magnetic_order": "none"}, "run_times": {"this_property": ["Our DFT code, r²SCAN single point with Bader charges (4 atoms, 4,046 k-points): 22 s on 4 vCPUs (AMD EPYC)."]}}